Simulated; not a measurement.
{"formula": "La2NiPdO6", "space_group": "P2_1/c", "property": "altermagnetism and spin splitting", "method": {"name": "r²SCAN+U (U = 2.4 eV on Ni)", "program": "dft", "known_error": "Its classing of a given order agreed with a second analysis for all 137 antiferromagnets in our tests, so it is as sure as the calculated order and structure."}, "notes": ["The remaining notes are on the crystal's structure and ground state.", "In our tests on oxides of divalent Mn or Ni, the gap in r²SCAN with a U was mostly too narrow, by up to 1.8 eV.", "r²SCAN+U can choose the wrong magnetic order, or give one to a crystal that really has none."], "values": {"is_altermagnet": false, "largest_spin_moment_within_a_sphere_μB": 1.62, "best_other_order_less_best_altermagnet_meV_per_magnetic_atom": -18}, "structure": {"cell": {"a": 5.564, "b": 5.619, "c": 9.641, "beta": 125.22}, "sites": [["La", "4e", 0.2403, 0.0441, 0.7495], ["Ni", "2a", 0, 0, 0], ["Pd", "2d", 0.5, 0, 0.5], ["O", "4e", 0.167, 0.2079, 0.4559], ["O", "4e", 0.2488, 0.7116, 0.4555], ["O", "4e", 0.3342, 0.0171, 0.2516]], "relaxed_in": "r²SCAN+U (U = 2.4 eV on Ni)", "starting_structure": "a calculated one from the Alexandria database"}, "ground_state": {"method": "r²SCAN+U", "program": "dft", "energy_above_hull_meV_per_atom": 0, "magnetic_order": "antiferromagnetic"}, "notes_on_the_results": {"notes": ["In the calculated order, spins are opposed in 3/5 of the Ni–Ni pairs at 5.58 Å and in none at 5.62 Å. The real crystal's pattern can be another.", "It isn't an altermagnet, since a translation takes one spin's atoms to the other's, which makes the two spins' bands the same at every k-point. Of the orders that were searched, the best altermagnet lies 18 meV per Ni higher. That compares the best order of each sort on the structure and k-points of the search's rougher runs, and so leaves out what each gains by relaxing."]}}